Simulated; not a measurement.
{"formula": "TbNb6Sn6", "space_group": "P6/mmm", "property": "orbital make-up of the electronic states", "method": {"name": "r²SCAN, with Löwdin's projections of the states", "program": "our DFT code", "known_error": "In our tests on 61 crystals, our DFT code and VASP agreed within 0.05 eV on a centre and 1 point on a share nine times in ten, but another choice of orbitals often changes a share by 10 to 60% of itself, and typically moves a centre by 0.1 eV, or by 0.3 for an early metal's d and 0.7 for a metal's p."}, "notes": ["Our DFT code projects the states on free atoms' orbitals, made orthogonal by Löwdin's method, and our own script averages over energy, so counts and shares are approximate.", "A shell's centre is the mean energy of the middle 80% of its filled states, over all its element's atoms, and its marks are the means around their 10% and 90% points. Its count includes its share of the bonds, so a formally empty shell has one too.", "Energies are from the Fermi level, and states are counted down to −17 eV. A shell may have gaps between its marks, so its centre is a mean and needn't be a level. Weight in a distant band can pull a mark far out, and the centre too.", "Densities of states are of both spins, and are converged to about 5%, except beside narrow peaks and in dips. Those at the Fermi level are averaged over about 0.1 eV, so beside a steep edge they take in its tail.", "The rest of the states lies in shells that aren't named, such as most elements' outer s, or in no orbital, as between the atoms. Most metals' empty p shells aren't projected on, so their neighbours' counts and shares take in part of that weight.", "The d shell of Tb is wide enough to take in part of the neighbours' states, so its weight in the filled states and at the Fermi level can be too high.", "These states are calculated without spin–orbit coupling, which would split Sn 5p.", "The remaining notes are on the crystal's structure and ground state.", "Tb is calculated as trivalent, with its 4f electrons held in the core, so their moment and levels are left out. Its PAW file is pslibrary's, regenerated with an added f projector that was set by agreement with VASP.", "The ground state's values with spin–orbit coupling are our DFT code's without it, plus the changes that VASP finds in r²SCAN, since our DFT code can't add it with our PAW files that hold 4f electrons in the core."], "structure": {"cell": {"a": 5.779, "c": 9.615}, "sites": [["Tb", "1a", 0, 0, 0], ["Nb", "6i", 0.5, 0, 0.2496], ["Sn", "2c", "1/3", "2/3", 0], ["Sn", "2d", "1/3", "2/3", 0.5], ["Sn", "2e", 0, 0, 0.3252]], "relaxed_in": "r²SCAN", "starting_structure": "a measured one from the Crystallography Open Database"}, "values": {"filled_shells": {"Tb 5d": {"electrons_per_atom": 2.3, "centre_eV": -1.97, "lower_mark_eV": -6.5, "upper_mark_eV": -0.5}, "Nb 4d": {"electrons_per_atom": 4.3, "centre_eV": -2.01, "lower_mark_eV": -5.0, "upper_mark_eV": -0.6}, "Sn 5s": {"electrons_per_atom": 1.3, "centre_eV": -7.64, "lower_mark_eV": -9.3, "upper_mark_eV": -4.1}, "Sn 5p": {"electrons_per_atom": 2.7, "centre_eV": -2.71, "lower_mark_eV": -5.6, "upper_mark_eV": -0.9}}, "states_at_the_fermi_level_per_eV_per_atom": 0.17, "mean_states_per_eV_per_atom_in_ranges_from_the_fermi_level": {"−1.5 to 0 eV": 0.79, "−0.3 to 0 eV": 0.33, "0 to 0.3 eV": 0.22, "0 to 1.5 eV": 0.52}, "shares_at_the_fermi_level_percent": {"Nb 4d": 72, "Sn 5p": 17, "Tb 5d": 5, "Sn 5s": 2, "the rest": 3}, "states_at_the_fermi_level_per_eV_per_atom_of_its_element": {"Tb 5d": 0.11, "Nb 4d": 0.27, "Sn 5s": 0.009, "Sn 5p": 0.063}}, "ground_state": {"method": "r²SCAN", "program": "our DFT code", "energy_above_hull_meV_per_atom": 0, "magnetic_order_without_4f_moments": "none"}, "notes_on_the_results": {"notes": ["Within 1.5 eV of the Fermi level the density of states, per eV and atom and averaged over about 0.1 eV, is highest (1.15) at −1.15 eV. It stays above half of that from −2.53 to −0.38 eV, which reaches beyond those 1.5 eV. Within 1.5 eV of the Fermi level it is lowest (0.17) at the Fermi level."]}, "run_times": {"this_property": ["Our DFT code, r²SCAN single point with density of states (13 atoms, 196 k-points, 1,183-point k-mesh for the density of states): 22 s on 16 vCPUs (AMD EPYC)."]}}